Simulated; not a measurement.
{"formula": "AuInGa", "space_group": "F-43m", "property": "Bader charges", "method": {"name": "r²SCAN, with Bader's analysis of the density", "program": "our DFT code", "known_error": "In our tests on over 100 crystals, our DFT code's and VASP's mean charges of an element differed by 0.01 e in the median, and by about 0.3 e at most, in perchlorates, where our DFT code's match a calculation with all the electrons."}, "notes": ["A Bader charge is not an oxidation state: in a salt it's usually smaller, and in an alloy it also counts how the atoms share the space.", "Our own script averages the atoms' charges, and gives any maximum of the density on a bond between two like atoms of a non-metal or metalloid to those atoms.", "Electrons between the atoms, as in an electride, count as an atom's unless the density has a maximum there.", "The values leave out spin–orbit coupling."], "caution": "The crystal's structure or ground state is in some doubt; see the notes after the results.", "values": {"mean_charges_e": {"Au": -1.09, "In": 0.7, "Ga": 0.4}, "mean_basin_volumes_Å3": {"Au": 25.6, "In": 20.5, "Ga": 18.4}}, "structure": {"cell": {"a": 6.365}, "sites": [["Au", "4a", 0, 0, 0], ["In", "4c", 0.25, 0.25, 0.25], ["Ga", "4d", 0.75, 0.75, 0.75]], "relaxed_in": "r²SCAN", "starting_structure": "a calculated one from the Alexandria database"}, "ground_state": {"method": "r²SCAN", "program": "our DFT code", "energy_above_hull_meV_per_atom": 33, "magnetic_order": "none"}, "notes_on_the_results": {"notes": ["The remaining notes are on the crystal's structure and ground state.", "Another structure of this formula, one from OQMD in space group P4/nmm, lies 18 meV per atom below the crystal."]}, "run_times": {"this_property": ["Our DFT code, r²SCAN single point with Bader charges (3 atoms, 15×15×15 k-mesh): 12 s on 4 vCPUs (AMD EPYC)."]}}